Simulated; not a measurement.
{"formula": "ZrCuSn2", "space_group": "P4/nmm", "property": "Mössbauer parameters", "of": {"nucleus": "119Sn"}, "method": {"name": "r²SCAN", "program": "dft", "known_error": "In our tests its isomer shifts missed 27 measured ones by 0.12 mm/s on average, and its splittings were typically a quarter off, and too large for tin(II)."}, "notes": ["The parameters are for atoms at rest. The splitting has the sign of eQVzz, for the excited nucleus's tabulated quadrupole moment Q of −132 mb (Stone, IAEA, INDC(NDS)-0833, 2021). A site's number counts its element's sites in the structure's order.", "The isomer shift is against CaSnO₃ or SnO₂, from the density at the nucleus by a straight line that is fitted to measured shifts. How well it ranks similar crystals hasn't been tested.", "Spin–orbit coupling is left out, which can move the gradients at and beside Sn. In our tests it moved some heavy elements' by next to nothing, and Bi's in Bi₂Se₃ by over half."], "structure": {"origin_choice": 2, "cell": {"a": 4.162, "c": 9.271}, "sites": [["Zr", "2c", 0.25, 0.25, 0.2489], ["Cu", "2a", 0.75, 0.25, 0], ["Sn", "2b", 0.75, 0.25, 0.5], ["Sn", "2c", 0.25, 0.25, 0.8289]], "relaxed_in": "r²SCAN", "starting_structure": "a calculated one from the Materials Cloud three-dimensional crystals database, as copied in the data set Massive Atomic Diversity"}, "values": {"sites": {"Sn1": {"isomer_shift_mm_per_s": 1.93, "quadrupole_splitting_mm_per_s": 1.24, "Vzz_1e21_V_per_m2": -15.0, "asymmetry": 0, "Vzz_axis": "along c"}, "Sn2": {"isomer_shift_mm_per_s": 1.78, "quadrupole_splitting_mm_per_s": -1.2, "Vzz_1e21_V_per_m2": 14.5, "asymmetry": 0, "Vzz_axis": "along c"}}, "mean_isomer_shift_mm_per_s": 1.86}, "ground_state": {"method": "r²SCAN", "program": "dft", "energy_above_hull_meV_per_atom": 0, "magnetic_order": "none"}, "notes_on_the_results": {"notes": ["By Löwdin's projections, Sn1's valence shell holds 1.37 s and 2.73 p electrons, of which the p orbital along the axis of Vzz holds 1.07 electrons, and the two across it 0.83 each on average; Sn2's valence shell holds 1.43 s and 3.17 p electrons, of which the p orbital along the axis of Vzz holds 0.97 electrons, and the two across it 1.10 each on average. These counts move charge from anions to cations, so they compare only between sites with like neighbours, and to about 0.03 electron. They can explain a change of tens of percent in a gradient, but no smaller one. In a few test crystals an s electron was worth about +3.6 mm/s of shift, and a p electron −0.4."]}, "run_times": {"this_property": ["r²SCAN single point with electric field gradients (8 atoms, 2,352 k-points): 25 s on 16 vCPUs (Intel Xeon).", "r²SCAN single point with electric field gradients (8 atoms, 1,152 k-points): 13 s on 4 vCPUs (AMD EPYC).", "r²SCAN single point (8 atoms, 576 k-points): 11 s on 4 vCPUs (AMD EPYC).", "Together these used 8.3 vCPU-minutes."]}}